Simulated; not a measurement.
{"formula": "P", "space_group": "P-3m1", "property": "surface energy and band edges", "of": {"face": "(0 0 0 1)", "termination": "P, with P at 1.23 Å beneath it as cut"}, "method": {"name": "r²SCAN+rVV10 on a slab, with HSE06 for the band edges that are marked so", "program": "dft", "known_error": "In our tests on ten faces, ionisation energies were on average 0.4 eV off in HSE06 and 0.8 in r²SCAN, and up to 1.1 and 1.7 too low (MgO), and seven faces' affinities 0.3 and 0.4 eV off on average, and up to 0.9 and 1.2; the surface energy is untested."}, "notes": ["Layers, chains or molecules can stay where the learned potential left them, with forces under the limit, so the outer atoms' moves are unsure.", "The cut breaks no bond between nearest neighbours.", "The slab is bare and stoichiometric. A learned potential (PET-OMat) chose its cut and starting positions, from which r²SCAN+rVV10 relaxed it, with its middle held. A reconstruction may have been missed."], "caution": "The crystal's structure or ground state is in some doubt; see the notes after the results.", "values": {"surface_energy_J_per_m2": 0.14, "cleavage_energy_meV_per_A2": 17.5, "ionisation_energy_eV": 5.07, "electron_affinity_eV": 4.75, "ionisation_energy_hse06_eV": 5.32, "electron_affinity_hse06_eV": 4.52, "gap_at_face_eV": 0.32, "tensile_surface_stress_averaged_over_directions_N_per_m": 0.1, "outer_atoms_move_out_from_slab_middle_A": {"P": 0.02}}, "structure": {"cell": {"a": 3.27, "c": 4.658}, "sites": [["P", "2d", "1/3", "2/3", 0.1317]], "relaxed_in": "r²SCAN+rVV10", "starting_structure": "a calculated one from the Alexandria database", "slab": {"atoms": 10, "thickness_A": 23.3, "surface_cell": {"a": 3.27, "b": 3.27, "gamma": 120.0}}}, "ground_state": {"method": "r²SCAN+rVV10", "program": "dft", "energy_above_hull_meV_per_atom": 53, "magnetic_order": "none"}, "notes_on_the_results": {"notes": ["The remaining notes are on the crystal's structure and ground state.", "The crystal lies 53 meV per atom above another structure of this formula, in space group P2/c.", "In r²SCAN+rVV10, a gap as narrow as this crystal's is often half the real one, or less."]}, "run_times": {"this_property": ["The learned potential PET-OMat, first guess at the structure, which DFT may not use (2 atoms): 8 s on 4 vCPUs (AMD EPYC).", "The learned potential PET-OMat, screening and relaxations of candidate slabs (at most 128 atoms, 12 faces): 47 s on 16 vCPUs (Intel Xeon).", "r²SCAN+rVV10 relaxation in a fixed cell, 2 runs (49 k-points, cell with vacuum): 9 s (6 atoms, 4 steps) and 10 s (10 atoms, 2 steps) on 4 vCPUs (Intel Xeon).", "r²SCAN+rVV10 single point, 4 runs: from 5 s (2 atoms, 648 k-points) to 7 s (10 atoms, 81 k-points, cell with vacuum) on 4 vCPUs (Intel Xeon), summing to 24 s.", "r²SCAN+rVV10 single point with band energies, 3 runs: from 4 s (2 atoms, 525 k-points, bands at 1 k-point) to 14 s (10 atoms, 81 k-points, bands at 19 k-points, cell with vacuum) on 4 vCPUs (Intel Xeon), summing to 23 s.", "HSE06 single point with band energies (2 atoms, 384 k-points, bands at 3 k-points): 7 s on 16 vCPUs (AMD EPYC).", "HSE06 single point (6 atoms, 25 k-points, cell with vacuum): 5 s on 16 vCPUs (Intel Xeon).", "Together these used 21 vCPU-minutes."]}}